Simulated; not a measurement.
{"formula": "IrSbP", "space_group": "P2_1/c", "property": "point defect", "of": {"defect": "Sb vacancy"}, "method": {"name": "r²SCAN supercell at one k-point, searched from several starting structures in PBEsol, corrected for its size, and set against HSE06's band edges", "program": "VASP 6.6.1, with our DFT code for the band edges and the permittivity, and pydefect 0.10.1 for the correction"}, "notes": ["Charges from +3 to −3 were calculated, in a supercell of 72 atoms whose images lie 11.7 Å apart. There, at one mean-value k-point, away from Γ, VASP relaxed 25 defect structures with PBEsol, and then, with r²SCAN, the best at each charge that the defect held. A relaxation stops, often at its first step in the second functional, once it is predicted to gain under 4 meV more in the first or 8 meV in the second, and that gain is counted. One that runs out of steps may have up to 50 meV left. The size correction (after Kumagai and Oba) uses a static permittivity of 24 to 25 by axis."], "caution": "Some of these results are doubtful; see the notes after them.", "structure": {"cell": {"a": 6.246, "b": 6.19, "c": 6.265, "beta": 112.44}, "sites": [["Ir", "4e", 0.2058, 0.0168, 0.2018], ["Sb", "4e", 0.3434, 0.623, 0.1372], ["P", "4e", 0.1487, 0.136, 0.8254]], "relaxed_in": "r²SCAN", "starting_structure": "a calculated one from the Alexandria database"}, "values": {"host_band_gap_eV": 1.46, "stable_charges": [1, 0, -1, -2, -3], "transition_levels": [{"charges": "+1/0", "above_valence_band_eV": 0.24, "below_conduction_band_eV": 1.22}, {"charges": "0/-1", "above_valence_band_eV": 0.76, "below_conduction_band_eV": 0.7}, {"charges": "-1/-2", "above_valence_band_eV": 0.99, "below_conduction_band_eV": 0.47}, {"charges": "-2/-3", "above_valence_band_eV": 1.28, "below_conduction_band_eV": 0.18}], "formation_energy_with_fermi_level_at_valence_band_top_eV": {"+1": 3.02, "0": 3.26, "-1": 4.01, "-2": 5.0, "-3": 6.28}, "formation_energy_with_fermi_level_in_mid_gap_eV": 3.26, "growth_for_these_energies": {"favours_the_defect": "most", "chemical_potentials_from_elements_at_0_K_eV": {"Sb": -0.62}, "in_equilibrium_with": ["solid IrP₂ from the Materials Project", "solid Ir₂P from the Materials Project"]}, "opposite_growth": {"chemical_potentials_from_elements_at_0_K_eV": {"Sb": -0.24}, "in_equilibrium_with": ["solid IrP₂ from the Materials Project", "solid IrSb₃ from the Materials Project"], "adds_to_formation_energy_eV": 0.38}, "unpaired_electrons": {"+1": null, "0": 1, "-1": null, "-2": 1, "-3": null}, "capture_of_a_carrier": {"charge_before": -1, "captures": "hole", "zero_phonon_line_eV": 0.76, "relaxation_energy_eV": 0.14, "mean_phonon_energy_meV": 15, "huang_rhys_factor": 8.9, "classical_barrier_to_nonradiative_capture_eV": 0.71, "emission_peak_if_radiative_eV": 0.62, "emission_width_at_300_K_eV": 0.2}}, "ground_state": {"method": "r²SCAN", "program": "our DFT code", "energy_above_hull_meV_per_atom": 0, "magnetic_order": "none"}, "notes_on_the_results": {"notes": ["Aligned by the mean electrostatic potential, HSE06's valence-band top lies 0.22 eV below r²SCAN's, and its conduction-band bottom 0.14 eV above r²SCAN's, whose gap is 1.10 eV with the supercell's settings. These values leave out spin–orbit coupling, which narrows the ground state's gap by 0.05 eV. Unless it is said below, a deep level stays put while those edges move, so its depth changes by that edge's shift.", "At a charge of +1 the hole has a wide orbital made of the band's own states, so that hole's energy is counted from the valence-band top, and moves with it from r²SCAN to HSE06. At a charge of −3 the electron has a wide orbital made of the band's own states, so that electron's energy is counted from the conduction-band bottom, and moves with it from r²SCAN to HSE06.", "At a charge of +1, with two unpaired electrons and 44% of the atoms' spin on two Ir, its nearest P (at first 2.56 Å away) moves about 0.3 Å outwards, and its 3 nearest Ir (at first 2.67 Å away) move about 0.1 Å outwards. At a charge of 0, with one unpaired electron and 52% of the atoms' spin on two Ir, its nearest P (at first 2.56 Å away) moves about 0.3 Å outwards, and its 3 nearest Ir (at first 2.67 Å away) move about 0.1 Å outwards. At a charge of −1, with two unpaired electrons and 50% of the atoms' spin on two Ir and one P, its nearest P (at first 2.56 Å away) moves about 0.05 Å inwards, and its 3 nearest Ir (at first 2.67 Å away) move about 0.1 Å outwards. At a charge of −2, with one unpaired electron and 47% of the atoms' spin on two Ir and one P, its nearest P (at first 2.56 Å away) moves about 0.2 Å inwards, and its 3 nearest Ir (at first 2.67 Å away) move about 0.1 Å outwards. At a charge of −3, with two unpaired electrons and 44% of the atoms' spin on one Ir and one P, its nearest P (at first 2.56 Å away) moves by under 0.05 Å on average, and its 3 nearest Ir (at first 2.67 Å away) move about 0.1 Å outwards.", "At a charge of −1 the defect can capture a hole from the valence-band top, which frees 0.76 eV. The atoms then move, by 2.0 amu^½ Å in mass-weighted distance, and give 0.14 eV to phonons, so the emission peaks at 0.62 eV. Of that relaxation, 0.02 eV is the correction for the cell's size, mostly for the ions' polarisation beyond it. The motion and its forces are only those within the cell. By the forces that set off that motion, the phonons' mean energy is 15 meV, and so the Huang–Rhys factor is 8.9. That makes the band 0.11 eV wide at half its height in the cold, and 0.20 eV at 300 K. The two states' parabolas cross 0.71 eV up, which is the classical barrier to capture without light. Any error in HSE06's gap passes into these energies. Stiff modes rule the phonons' mean energy, so the Huang–Rhys factor is a lower bound. In our tests in GaN, this method's emission peaks were 0.15 to 0.9 eV too low.", "The spin isn't settled, since with no unpaired electrons the charge of +1 lies only about 0.15 eV higher than with two; and with no unpaired electrons the charge of −1 lies only about 0.11 eV higher than with two; and with no unpaired electrons the charge of −3 lies only about 0.10 eV higher than with two. This method has missed carriers that trap themselves on low-spin Co in its oxides, so it may miss one on Ir here, and a level near a band edge may in truth be deeper. That near the conduction-band bottom, and at so high a charge, (−2/−3) may not lie in the gap at all, given the error of the correction for the cell's size.", "With the Fermi level at the valence-band top, the formation energy is 3.21 eV at a charge of +3 and 3.11 eV at +2. By these runs those charges are never stable, and in a larger cell the defect may not keep them.", "The charge −1 is stable by only 0.12 eV, which is within this method's error, so it may not be stable at all. Each charge's spin was chosen at a k-point that splits degenerate levels, and in PBEsol unless another came close there, so a higher one may be the true one.", "The remaining notes are on the crystal's structure and ground state.", "Without spin–orbit coupling, a narrow gap in r²SCAN of a compound of Sb, Te, Hg or Tl can be too wide as well as too narrow."], "on_the_method": {"known_error": "This sort of defect wasn't checked systematically, but donors' levels deeper than 0.1 eV were 0.4 eV from measured ones on average, and anion vacancies' 0.6 eV; formation energies were 0.5 eV off for Schottky and Frenkel pairs, nearly all in halides, and a like calculation of neutral oxygen vacancies was 0.8 eV off."}}, "run_times": {"this_property": ["Our DFT code, r²SCAN single point (12 atoms, 48 k-points): 11 s on 4 vCPUs (Intel Xeon).", "Our DFT code, HSE06 single point with band energies (12 atoms, 72 k-points, bands at 7 k-points): 3.3 min on 16 vCPUs (AMD EPYC).", "Our DFT code, r²SCAN single point with band energies (12 atoms, 96 k-points, bands at 4 k-points): 18 s on 4 vCPUs (AMD EPYC).", "Our DFT code, r²SCAN DFPT Γ-point phonons, permittivity and Born charges with their ground state (12 atoms, 5×5×5 k-mesh, further k-points of its own for the field's response): 1.9 min on 16 vCPUs (AMD EPYC).", "pydefect, finite-size charge corrections, 31 runs: 1 to 3 s each on 4 vCPUs, summing to 65 s.", "Its runs, timed or not, include those on the perfect crystal, and any on an element, but not those behind its hull of competing phases."]}}